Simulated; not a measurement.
{"formula": "NbOCl3", "space_group": "P-42_1m", "property": "Seebeck coefficient against doping and temperature", "of": {"carriers": "holes"}, "method": {"name": "Boltzmann equation at a constant relaxation time, on HSE06's bands with spin–orbit coupling, as our own script fitted them to its levels and r²SCAN's", "program": "The DFT code and BoltzTraP2 26.3.1", "known_error": "In our only tests with gaps over 1 eV in r²SCAN, on three oxides and TiCoSb, whose gaps reach 2.2 eV, it fell short of all 14 measured coefficients, typically by a third."}, "notes": ["BoltzTraP2 interpolated the bands from 66 k-points that symmetry leaves distinct, and misses further points near the edges by about 4 meV.", "Each mass is that of one parabolic band with as many holes and the same conductivity or Seebeck coefficient.", "The values without an axis are for grains of all orientations side by side.", "While one sign of carrier conducts, the coefficient depends on how the relaxation time changes with energy, and not on its length. The second set of values has scattering in proportion to the density of states, which in doped crystals missed measurements by more, nearly always falling short, and sometimes had the wrong sign.", "Doping only moves the Fermi level in the static crystal's bands, which is crude at 10²¹ per cm³. Phonon drag and polarons are left out, and whether the crystal can be so doped or so heated isn't calculated.", "The remaining notes are on the crystal's structure and ground state.", "The gap of a halide in r²SCAN+rVV10 is typically 25 to 35% too narrow, by our tests."], "caution": "Some of these results are doubtful; see the notes after them.", "values": {"net_doping_per_cm3": [1e+18, 1e+19, 1e+20, 1e+21], "seebeck_coefficient_microvolt_per_K": {"300 K": [807, 609, 410, 212], "600 K": [862, 664, 465, 267], "900 K": [898, 699, 501, 303]}, "seebeck_coefficient_with_scattering_by_density_of_states_microvolt_per_K": {"300 K": [795, 597, 399, 201], "600 K": [849, 651, 453, 254], "900 K": [888, 690, 492, 294]}, "seebeck_coefficient_by_axis_microvolt_per_K": {"a": {"300 K": [797, 599, 400, 203], "600 K": [857, 658, 460, 262], "900 K": [897, 698, 500, 302]}, "c": {"300 K": [829, 631, 432, 230], "600 K": [871, 673, 474, 275], "900 K": [899, 701, 502, 303]}}, "conductivity_over_relaxation_time_1e18_per_ohm_m_s": {"300 K": [0.0031, 0.031, 0.31, 3.0], "600 K": [0.0026, 0.026, 0.26, 2.5], "900 K": [0.0022, 0.022, 0.22, 2.1]}, "conductivity_over_relaxation_time_by_axis_1e18_per_ohm_m_s": {"a": {"300 K": [0.0032, 0.032, 0.32, 3.0], "600 K": [0.0025, 0.025, 0.25, 2.4], "900 K": [0.0021, 0.021, 0.21, 2.1]}, "c": {"300 K": [0.0029, 0.029, 0.29, 3.0], "600 K": [0.0027, 0.027, 0.27, 2.7], "900 K": [0.0024, 0.024, 0.24, 2.3]}}, "fermi_level_below_the_valence_band_top_eV": {"300 K": [-0.19, -0.13, -0.07, -0.01], "600 K": [-0.42, -0.31, -0.19, -0.06], "900 K": [-0.67, -0.49, -0.31, -0.13]}, "conductivity_mass_in_electron_masses": {"300 K": [9.1, 9.1, 9.1, 9.3], "600 K": [11, 11, 11, 11], "900 K": [13, 13, 13, 13]}, "seebeck_mass_in_electron_masses": {"300 K": [11, 11, 11, 11], "600 K": [8.7, 8.7, 8.6, 8.4], "900 K": [7.6, 7.6, 7.6, 7.5]}, "highest_power_factor_over_relaxation_time_1e10_W_per_m_K2_s": {"300 K": 14, "600 K": 18, "900 K": 20}, "doping_at_that_power_factor_per_cm3": {"300 K": 1e+21, "600 K": 1e+21, "900 K": 1e+21}, "seebeck_coefficient_at_that_power_factor_microvolt_per_K": {"300 K": 212, "600 K": 267, "900 K": 303}, "gap_of_these_bands_eV": 4.04}, "structure": {"cell": {"a": 10.84, "c": 3.879}, "sites": [["Nb", "4e", 0.1276, 0.6276, 0.2025], ["O", "4e", 0.1154, 0.6154, 0.746], ["Cl", "4e", 0.3939, 0.8939, 0.7393], ["Cl", "8f", 0.107, 0.8363, 0.2532]], "relaxed_in": "r²SCAN+rVV10", "starting_structure": "a measured one from the Crystallography Open Database"}, "ground_state": {"method": "r²SCAN+rVV10", "program": "dft", "energy_above_hull_meV_per_atom": 0, "magnetic_order": "none"}, "notes_on_the_results": {"notes": ["The holes are so heavy that they may hop rather than move in bands, which the calculation assumes.", "The bands are r²SCAN's, corrected by a fit to HSE06's own levels at 48 k-points. Near the edges the fit misses a point that is left out of it by about 9 meV, on average.", "The bands have a gap of 4.04 eV, against a gap of 3.15 eV in r²SCAN with spin–orbit coupling.", "Within 0.3 eV of their top, the valence bands have maxima at R (one valley), at a point near k = (0.5, 0.5, 0.25) (2 valleys, 0.01 eV lower), at a point near k = (0.5, 0.5, 0.32) (2 valleys, in one spin–orbit branch, 0.06 eV lower), at a point near k = (0.5, 0.5, 0.34) (2 valleys, shared by 3 bands of one spin, 0.06 eV lower) and further off at other points. Here k is in the reciprocal axes of the conventional cell. Near the valence band's top the fit misses one of HSE06's own levels by 68 meV, so a valley there may be only the fit's, and the holes' masses and coefficients may be well off. Valleys with a barrier of under 15 meV between them count as one. Where the coupling parts the spins, a valley that is named for a point may lie beside it.", "The highest power factor is sought among the dopings of 10¹⁷ to 10²¹ per cm³ that give the coefficient the carriers' own sign, and leave the Fermi level within 0.5 eV of the gap. At 300, 600 and 900 K it is still rising at one of those limits."]}, "run_times": {"this_property": ["r²SCAN single point, 2 runs (20 atoms): 19 s (24 k-points) and 24 s (80 k-points) on 4 vCPUs (AMD EPYC).", "r²SCAN single point with band energies, 3 runs (20 atoms, 24 k-points): from 12 s (bands at 35 k-points) to 12 s (bands at 26 k-points) on 16 vCPUs (AMD EPYC), summing to 36 s.", "r²SCAN single point with band energies (20 atoms, 24 k-points, bands at 15 k-points): 22 s on 4 vCPUs (AMD EPYC).", "r²SCAN+SOC single point with band energies, 5 runs (20 atoms, 24 k-points): from 9 s (bands at 4 k-points) to 80 s (bands at 70 k-points) on 16 vCPUs, summing to 3.6 min.", "Gaussian-process model of a hybrid's correction to the bands, 4 runs: 1 to 3 s each on 4 vCPUs (Intel Xeon), summing to 7 s.", "HSE06+SOC single point with band energies, 4 runs (20 atoms, 12 k-points, light settings): from 2.0 min to 2.6 min (both of those: bands at 9 k-points) on 32 vCPUs (AMD EPYC), summing to 9.4 min.", "BoltzTraP2, band interpolation and Boltzmann transport (20 atoms, 68 bands, 66 irreducible k-points): 7 s on 4 vCPUs (AMD EPYC).", "BoltzTraP2, band interpolation and search for valleys (20 atoms, 68 bands, 66 irreducible k-points): 3 s on 4 vCPUs (Intel Xeon).", "Together these used 6.2 vCPU-hours."]}}